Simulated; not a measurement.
{"material": "amorphous SiO₂/largely crystalline HfO₂ with an oxide layer of 50% Nb and 50% Tb", "family": "dipole layers between amorphous silica and largely crystalline hafnia", "design": {"dopant": "Nb", "codopant": "Tb", "share": 50}, "added_cations_1e14_per_cm2": {"Nb": 3.63, "Tb": 3.63}, "method": "Learned potentials made this structure. NEP89 quenched the two films, and PET-MAD relaxed them, and then, with every mass set to 25 u, melted the middle of the stack at 5000 K, held it at 3200 K for 4.5 ps, cooled it to 1400 K in 9 ps and then to 100 K, and relaxed it. r²SCAN in our DFT code at 500 eV (PAW, Γ point, dipole correction) then relaxed it for up to 12 steps, towards 0.12 eV/Å. Atoms tagged 0 stayed where the potentials put them, and those tagged 2 moved as one body. The undoped stacks' and crystalline oxides' values were calculated beforehand in our DFT code, with the same PAW files. A threshold shift is the vacuum step of a blank, which is the same stack with a layer of HfO₂, less this stack's. The learned potential is poor for open 4f shells, so it melted Y in place of Tb, and only the DFT relaxation tells the two apart. There Tb is trivalent, with its 4f electrons held in the core, so their levels are left out of the gap.", "check_against_measurements": "This method missed its check: for six elements, differences between mean shifts were 0.32 V off, where 0.25 was allowed and predicting no change gives 0.44. That supports a large change's direction, and not its size. The other quantities are unchecked. No measured shift was compared for Nb. No measured shift was compared for Tb.", "limits": "There is no silicon channel, gate metal or fixed charge, and the layer was put at the interface by hand. The potentials have no explicit long-range electrostatics. PET-MAD's energies favour large dipoles more than r²SCAN's do, so it probably exaggerates differences between layers. The slab's free faces can set its gap. The melt's height is fixed by an assumed volume for each oxide, which the added thickness mostly repeats.", "note": "This is one small glass. Its step scatters from glass to glass by 0.6 to 1.2 V, depending on the layer, so only the mean of many is a prediction. A state's shares are as our DFT code divides it among the atoms, and another division would give other shares.", "caution": "Some of these results are doubtful; see the notes after them.", "zero_of_the_shifts": "The blank only adds HfO₂ to HfO₂, which should shift nothing, yet its vacuum step lies 0.26 ± 0.05 V from that of the stack with no layer, for an unknown cause. So the zero of these shifts is unsure by about that much, and those from the blank were mostly more negative than the measured ones. This layer's mean shift is negative from the blank and positive from the stack with no layer, so the calculation doesn't show which way it moves a threshold.", "threshold_shift_of_all_cells_V": {"mean": -0.138, "standard_error": 0.072, "cells": 128, "mean_from_the_stack_with_no_layer": 0.127}, "r2SCAN": {"vacuum_step_hafnia_less_silica_eV": -1.441, "slab_gap_eV": 3.498, "highest_filled_state_shares": {"O": 0.95, "Si": 0.0, "Hf": 0.04, "Nb": 0.0, "Tb": 0.0}, "lowest_empty_state_shares": {"O": 0.33, "Si": 0.0, "Hf": 0.08, "Nb": 0.59, "Tb": 0.0}, "threshold_shift_V": -0.503, "largest_force_left_eV_per_angstrom": 0.079, "dopants": {"Nb": {"effective_coordination_number": 4.46, "oxygen_bond_angstrom": 1.91, "share_of_its_oxygens_on_Si": 0.16, "share_of_its_oxygens_on_Hf": 0.74}, "Tb": {"effective_coordination_number": 5.6, "oxygen_bond_angstrom": 2.307, "share_of_its_oxygens_on_Si": 0.43, "share_of_its_oxygens_on_Hf": 0.52}}, "Si_O_Si_bridges": 43, "oxygens_on_one_Si": 10, "O_O_bonds": 0}, "structure_from_the_learned_potentials": {"cell_angstrom": [10.5, 10.5, 30.0], "elements": "O O O O O Si Si O Si Si Si Si O O O O O O Si O O O Si O Si Si O Si Si O O O O O O Si O O O O Si O O O O Si Si Si O O O Si Si Si O O O O O O O Si O O O Si O O Si Si O O Hf Hf O Hf Hf O Hf O O O O O Hf O O O O Hf O O Hf Hf Hf Hf Hf O Hf O O Hf Hf O O O O O O O O Hf O O Hf O Hf O O O O O Hf O O Hf O O O O O Hf O O O O Hf O Hf O O O Hf O O O Nb O O O O Nb Nb Tb Tb Tb O Tb O O Nb O O O O O O O", "tags": "111000101010110100111100010011000101110011101011010100111101110001110000212121122211121111122121111122212111222222222221211111122122211121121222111111111111111111111111", "positions_angstrom": [[7.525, 0.586, 10.485], [1.12, 7.848, 9.97], [0.788, 9.166, 12.825], [3.056, 2.138, 5.613], [9.836, 2.84, 7.906], [6.588, 8.017, 8.863], [0.077, 2.158, 13.481], [6.633, 6.939, 7.658], [2.678, 8.222, 9.64], [5.746, 5.693, 7.17], [6.026, 3.773, 11.352], [9.728, 3.36, 6.352], [9.498, 9.686, 10.934], [3.886, 2.662, 13.59], [7.892, 8.933, 8.708], [2.783, 0.399, 11.112], [4.562, 0.267, 6.78], [6.863, 2.815, 7.846], [7.672, 6.341, 11.155], [2.754, 3.107, 11.13], [6.91, 0.406, 13.394], [6.616, 7.319, 10.339], [1.737, 2.535, 6.447], [1.404, 1.349, 7.523], [3.181, 6.99, 7.026], [0.208, 6.49, 10.167], [0.522, 5.616, 8.855], [4.098, 9.515, 7.647], [9.858, 9.793, 12.545], [3.69, 9.525, 13.404], [2.936, 9.624, 8.799], [5.341, 8.984, 8.536], [10.031, 4.957, 6.477], [1.34, 1.674, 12.64], [1.696, 6.51, 6.625], [1.888, 1.726, 11.128], [3.502, 8.431, 11.046], [4.526, 8.804, 15.907], [3.284, 7.019, 8.661], [5.412, 4.876, 8.532], [3.804, 9.86, 11.79], [0.709, 1.697, 9.996], [7.181, 4.778, 10.885], [1.871, 3.975, 7.215], [4.782, 4.519, 12.081], [6.883, 3.196, 6.251], [0.637, 4.991, 12.911], [3.381, 3.727, 12.531], [3.531, 8.483, 6.524], [2.238, 4.702, 13.211], [0.426, 2.668, 5.491], [3.761, 9.937, 15.004], [5.512, 3.273, 8.646], [0.095, 1.511, 8.478], [9.107, 6.652, 10.398], [7.712, 6.466, 12.752], [0.736, 5.705, 11.466], [0.072, 6.034, 14.019], [6.562, 4.777, 6.122], [5.248, 0.034, 11.504], [8.839, 9.038, 13.602], [8.592, 10.128, 9.622], [9.449, 0.382, 8.381], [4.343, 6.039, 6.446], [8.344, 2.953, 5.643], [6.627, 0.809, 11.836], [5.468, 2.841, 10.154], [4.612, 0.701, 15.451], [0.892, 5.282, 7.317], [4.426, 1.811, 6.404], [4.299, 2.592, 7.827], [5.72, 2.302, 5.556], [7.399, 1.76, 24.079], [0.951, 9.747, 17.095], [2.146, 0.616, 24.498], [0.497, 8.501, 20.188], [3.899, 1.766, 24.079], [5.6, 9.23, 20.861], [7.365, 3.22, 16.978], [2.143, 5.87, 24.506], [0.396, 3.019, 22.5], [9.146, 8.309, 24.448], [5.713, 4.439, 20.849], [0.41, 7.929, 16.178], [3.914, 1.478, 20.509], [5.651, 0.616, 24.502], [7.176, 1.242, 15.972], [1.945, 4.572, 16.997], [9.19, 2.53, 17.225], [8.981, 0.725, 18.299], [1.82, 1.666, 20.541], [0.394, 5.545, 22.692], [3.894, 7.02, 24.076], [0.667, 2.873, 16.919], [9.147, 9.677, 22.97], [3.857, 5.03, 20.247], [7.205, 2.986, 20.316], [2.865, 6.788, 16.037], [9.206, 5.414, 19.115], [8.063, 6.912, 19.65], [9.144, 5.868, 24.509], [0.396, 1.762, 24.079], [5.648, 9.681, 22.973], [7.507, 9.802, 18.64], [5.646, 5.872, 24.506], [2.153, 9.491, 20.837], [7.046, 1.818, 18.543], [3.887, 3.1, 19.204], [7.399, 0.294, 22.681], [5.646, 3.058, 24.453], [9.147, 3.054, 24.462], [2.146, 9.683, 22.97], [2.143, 8.311, 24.442], [0.395, 8.271, 22.489], [7.397, 7.017, 24.078], [0.395, 0.298, 22.684], [9.146, 4.427, 22.987], [7.406, 3.017, 22.5], [5.642, 8.312, 24.448], [7.505, 4.338, 18.651], [3.897, 8.272, 22.49], [4.158, 5.48, 18.137], [1.169, 6.521, 17.402], [7.154, 9.015, 15.855], [7.542, 4.049, 15.144], [7.461, 8.63, 20.257], [9.288, 1.737, 20.1], [7.401, 8.266, 22.492], [3.895, 5.544, 22.693], [5.786, 1.708, 20.868], [3.9, 0.298, 22.686], [5.646, 4.432, 22.984], [2.148, 3.057, 24.454], [1.997, 8.431, 18.331], [9.122, 4.218, 20.842], [9.826, 5.605, 17.166], [0.394, 7.019, 24.076], [10.147, 9.465, 18.678], [3.851, 8.696, 19.97], [9.145, 0.611, 24.5], [9.208, 9.324, 20.921], [7.398, 5.544, 22.692], [2.143, 4.43, 22.982], [3.898, 3.02, 22.497], [4.098, 0.16, 19.056], [0.628, 1.108, 17.923], [4.62, 7.038, 16.839], [2.655, 2.178, 16.854], [0.375, 2.389, 15.028], [6.575, 2.472, 12.229], [6.046, 6.371, 15.981], [8.105, 10.215, 14.991], [0.4, 2.791, 20.473], [1.514, 7.816, 14.294], [8.179, 6.064, 14.769], [5.786, 2.283, 14.437], [0.403, 6.643, 19.389], [5.726, 10.31, 17.397], [5.262, 3.315, 16.475], [3.306, 6.864, 20.244], [3.654, 3.591, 17.376], [9.543, 10.373, 16.26], [10.198, 3.645, 12.871], [2.199, 9.821, 15.456], [5.106, 8.154, 18.356], [2.108, 4.313, 20.908], [9.572, 0.873, 13.183], [0.35, 3.78, 18.91]]}, "structure_after_r2SCAN": {"cell_angstrom": [10.5, 10.5, 30.0], "elements": "O O O O O Si Si O Si Si Si Si O O O O O O Si O O O Si O Si Si O Si Si O O O O O O Si O O O O Si O O O O Si Si Si O O O Si Si Si O O O O O O O Si O O O Si O O Si Si O O Hf Hf O Hf Hf O Hf O O O O O Hf O O O O Hf O O Hf Hf Hf Hf Hf O Hf O O Hf Hf O O O O O O O O Hf O O Hf O Hf O O O O O Hf O O Hf O O O O O Hf O O O O Hf O Hf O O O Hf O O O Nb O O O O Nb Nb Tb Tb Tb O Tb O O Nb O O O O O O O", "tags": "111000101010110100111100010011000101110011101011010100111101110001110000212121122211121111122121111122212111222222222221211111122122211121121222111111111111111111111111", "positions_angstrom": [[7.577, 0.602, 10.398], [1.092, 7.895, 9.886], [0.869, 9.224, 12.664], [3.056, 2.138, 5.613], [9.836, 2.84, 7.906], [6.588, 8.017, 8.863], [0.032, 2.168, 13.246], [6.633, 6.939, 7.658], [2.66, 8.223, 9.608], [5.746, 5.693, 7.17], [6.07, 3.756, 11.324], [9.728, 3.36, 6.352], [9.526, 9.617, 10.819], [3.871, 2.556, 13.445], [7.892, 8.933, 8.708], [2.827, 0.419, 11.015], [4.562, 0.267, 6.78], [6.863, 2.815, 7.846], [7.688, 6.332, 11.136], [2.768, 3.122, 11.021], [6.908, 0.303, 13.251], [6.623, 7.317, 10.336], [1.737, 2.535, 6.447], [1.404, 1.349, 7.523], [3.181, 6.99, 7.026], [0.216, 6.532, 10.135], [0.522, 5.616, 8.855], [4.098, 9.515, 7.647], [9.921, 9.803, 12.394], [3.755, 9.522, 13.257], [2.936, 9.624, 8.799], [5.341, 8.984, 8.536], [10.031, 4.957, 6.477], [1.391, 1.673, 12.578], [1.696, 6.51, 6.625], [1.924, 1.731, 11.062], [3.504, 8.408, 10.994], [4.528, 8.684, 15.694], [3.284, 7.019, 8.661], [5.412, 4.876, 8.532], [3.841, 9.864, 11.663], [0.697, 1.691, 9.988], [7.208, 4.769, 10.844], [1.871, 3.975, 7.215], [4.828, 4.484, 12.076], [6.883, 3.196, 6.251], [0.673, 4.957, 12.796], [3.406, 3.683, 12.437], [3.531, 8.483, 6.524], [2.264, 4.65, 13.12], [0.426, 2.668, 5.491], [3.773, 9.863, 14.852], [5.512, 3.273, 8.646], [0.095, 1.511, 8.478], [9.119, 6.638, 10.374], [7.75, 6.444, 12.723], [0.832, 5.854, 11.459], [0.092, 5.918, 13.958], [6.562, 4.777, 6.122], [5.281, 0.021, 11.328], [8.935, 9.005, 13.433], [8.608, 10.114, 9.571], [9.449, 0.382, 8.381], [4.343, 6.039, 6.446], [8.344, 2.953, 5.643], [6.653, 0.779, 11.717], [5.458, 2.833, 10.147], [4.612, 0.615, 15.341], [0.892, 5.282, 7.317], [4.426, 1.811, 6.404], [4.299, 2.592, 7.827], [5.72, 2.302, 5.556], [7.335, 1.602, 23.798], [0.944, 9.652, 16.88], [2.082, 0.459, 24.217], [0.441, 8.343, 19.938], [3.834, 1.609, 23.797], [5.545, 9.095, 20.592], [7.327, 3.063, 16.775], [2.079, 5.713, 24.225], [0.332, 2.862, 22.219], [9.082, 8.152, 24.166], [5.641, 4.292, 20.572], [0.384, 7.861, 15.923], [3.842, 1.35, 20.236], [5.587, 0.459, 24.22], [7.178, 1.08, 15.809], [1.859, 4.484, 16.76], [9.146, 2.394, 17.044], [8.958, 0.583, 18.073], [1.748, 1.524, 20.295], [0.329, 5.388, 22.41], [3.83, 6.863, 23.795], [0.601, 2.787, 16.683], [9.082, 9.52, 22.688], [3.787, 4.883, 19.971], [7.139, 2.832, 20.061], [2.831, 6.681, 15.796], [9.142, 5.279, 18.846], [7.973, 6.746, 19.389], [9.08, 5.711, 24.228], [0.331, 1.605, 23.798], [5.583, 9.524, 22.692], [7.515, 9.643, 18.402], [5.582, 5.715, 24.224], [2.086, 9.344, 20.567], [6.976, 1.652, 18.322], [3.789, 2.959, 18.917], [7.334, 0.137, 22.4], [5.581, 2.901, 24.172], [9.083, 2.897, 24.18], [2.081, 9.526, 22.689], [2.079, 8.154, 24.161], [0.331, 8.114, 22.208], [7.332, 6.86, 23.797], [0.331, 0.141, 22.402], [9.082, 4.27, 22.705], [7.341, 2.86, 22.219], [5.578, 8.155, 24.167], [7.448, 4.188, 18.42], [3.833, 8.115, 22.209], [4.079, 5.355, 17.884], [1.106, 6.425, 17.122], [7.173, 8.825, 15.657], [7.513, 3.912, 14.961], [7.396, 8.465, 19.998], [9.234, 1.6, 19.865], [7.337, 8.109, 22.21], [3.831, 5.387, 22.412], [5.707, 1.569, 20.61], [3.835, 0.141, 22.404], [5.582, 4.275, 22.702], [2.084, 2.9, 24.172], [1.964, 8.271, 18.072], [9.075, 4.09, 20.576], [9.7, 5.52, 16.869], [0.33, 6.862, 23.794], [10.154, 9.372, 18.454], [3.791, 8.54, 19.727], [9.081, 0.454, 24.218], [9.145, 9.147, 20.647], [7.334, 5.387, 22.411], [2.079, 4.273, 22.701], [3.834, 2.862, 22.215], [4.02, 0.008, 18.81], [0.627, 1.024, 17.686], [4.582, 6.919, 16.611], [2.585, 2.113, 16.504], [0.178, 2.441, 14.801], [6.653, 2.433, 12.143], [6.011, 6.226, 15.792], [8.089, 10.066, 14.82], [0.347, 2.663, 20.198], [1.529, 7.734, 14.055], [8.221, 5.959, 14.765], [5.793, 2.184, 14.281], [0.321, 6.511, 19.093], [5.705, 10.186, 17.224], [5.234, 3.195, 16.286], [3.221, 6.713, 19.975], [3.588, 3.491, 17.097], [9.552, 10.272, 16.05], [10.232, 3.64, 12.563], [2.211, 9.738, 15.272], [5.077, 8.004, 18.138], [2.037, 4.163, 20.625], [9.557, 0.885, 12.905], [0.272, 3.679, 18.641]]}, "notes_on_the_results": {"known_limit": "Where our DFT code holds a lanthanide's 4f shell in the core, it uses pslibrary's PAW files with an added f projector. That projector was set by agreement with VASP, so a repeat in VASP isn't wholly independent. "}, "run_times": ["melt and quench of 2 cells with the learned potential PET-MAD, 64 runs (168 atoms): 2,110 to 5,756 s each on 4 vCPUs (AMD EPYC, Intel Xeon).", "r²SCAN relaxation in our DFT code, 128 runs (168 atoms): 141 to 1,227 s each on 16 vCPUs (AMD EPYC, Intel Xeon).", "HSE06 single point in our DFT code, 4 runs (168 atoms): 643 to 1,823 s each on 16 vCPUs (AMD EPYC, Intel Xeon)."]}